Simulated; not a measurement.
{"formula": "InOF", "space_group": "Fddd", "property": "band gap under pressure", "method": {"name": "r²SCAN, from cells of slightly less and more volume with the shape and atoms relaxed, at 0 K", "program": "dft", "known_error": "In our tests of r²SCAN on nine mostly stiff crystals without moments, the gap's dE/d ln V was on average 1.0 eV from the measured one and its dE/dP 7 meV per GPa, though a soft crystal's error per GPa can be many times that."}, "notes": ["The remaining notes are on the crystal's structure and ground state.", "The gap of an oxide of Zn, Cd, In or tetravalent Sn in r²SCAN is often half the real one."], "structure": {"origin_choice": 2, "cell": {"a": 7.06, "b": 8.392, "c": 10.224}, "sites": [["In", "16f", 0.125, 0.4246, 0.125], ["O", "16g", 0.125, 0.125, 0.4884], ["F", "16c", 0, 0, 0]], "relaxed_in": "r²SCAN", "starting_structure": "a measured one from the Crystallography Open Database"}, "values": {"gap_slope_with_pressure_meV_per_GPa": 42.5, "gap_slope_with_log_volume_eV": -6.73, "least_direct_gap_slope_with_log_volume_eV": -6.73, "hydrostatic_bulk_modulus_GPa": 158}, "ground_state": {"method": "r²SCAN", "program": "dft", "energy_above_hull_meV_per_atom": 0, "band_gap_eV": 2.14, "magnetic_order": "none"}, "notes_on_the_results": {"notes": ["With 2% less and more volume (steps of 0.02 in ln V), and the shape and atoms relaxed, the pressure changes by +3.31 and −3.02 GPa, which is a bulk modulus of 158 GPa. Each 1% of volume changes a by 0.45%, b by 0.25% and c by 0.30%.", "The r²SCAN gap changes by +135 meV when squeezed and by −134 meV when stretched, so dE/d ln V is −6.73 eV and dE/dP is 42.5 meV per GPa.", "The gap stays direct, so the least direct gap has nearly the same slope."]}, "run_times": {"this_property": ["r²SCAN relaxation in a fixed cell, 6 runs (12 atoms, 288 k-points): from 7 s (1 step) to 12 s (4 steps) on 16 vCPUs (AMD EPYC), summing to 52 s.", "r²SCAN single point with band energies, 3 runs (12 atoms): from 9 s (75 k-points, bands at 32 k-points) to 10 s (75 k-points, bands at 41 k-points) on 4 vCPUs (AMD EPYC), summing to 28 s.", "Together these used 16 vCPU-minutes."]}}